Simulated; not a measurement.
{"formula": "HgPu2O2", "space_group": "I4/mmm", "property": "relaxed structure and formation energy", "method": {"name": "r²SCAN", "program": "dft", "known_error": "On compounds of Pa to Cm in our tests, with or without rVV10, it missed over 50 measured formation enthalpies by 0.07 to 0.08 eV per atom and 147 volumes by 2.2% on average."}, "notes": ["A learned potential took the relaxation's first steps, and DFT finished it. No distortion of lower symmetry was looked for, except any that an order of spins or orbitals brings, so the crystal may be unstable against one.", "The values with spin–orbit coupling rest on a further run, with no atom moved and the spins started along c. All the others leave it out. With Pa to Cm we haven't tested the coupling's effect on the formation energy against measurement, and it can differ much between functionals and between programs.", "The hull is built from a list of measured and predicted phases of these elements, in the same method. Most of those were relaxed by a learned potential and then loosely by DFT, which in a few left the potential's cell as it was.", "In our tests the cohesive energies of Th to Cm missed by up to 1 eV per atom.", "The density takes Pu's mass number as 244.", "The states at the Fermi level are averaged over about 0.1 eV.", "Our list of phases has no other structure of this formula, so none was compared.", "A partly filled 5f shell has several states in r²SCAN, and a calculation can end in one that is up to 0.1 eV per atom above the lowest, with another gap and another ranking of the magnetic orders. In our tests, r²SCAN's volumes for metals with moments on plutonium ran from 6% too small to 10% too large.", "The moments on plutonium are the spins alone, without the orbital moment, which opposes the spin and is usually as large or larger. The real moments on plutonium, and their order, may be quite different, and in many such metals they vanish. With five 5f electrons plutonium's real moment is about 1 μB at most, and with six it is zero, so a larger spin here doesn't mean a larger real moment.", "Plutonium has no stable isotope, so this crystal is radioactive.", "DFT can miss strong correlation in the 5f bands of plutonium, so the real states at the Fermi level may be quite different.", "Without a U, r²SCAN can turn an insulating oxide or halide with moments into a metal.", "r²SCAN can give a metal moments that are too large, or that the real one lacks, and can choose the wrong order."], "caution": "Some of these results are doubtful; see the notes after them.", "structure": {"cell": {"a": 4.005, "c": 12.431}, "sites": [["Hg", "2a", 0, 0, 0], ["Pu", "4e", 0, 0, 0.3448], ["O", "4d", 0, 0.5, 0.25]], "relaxed_in": "r²SCAN", "before_relaxation": {"source": "a guess, made by putting other elements into another crystal's structure, and relaxing or resizing it with learned potentials", "space_group": "I4/mmm", "cell": {"a": 3.959, "c": 12.574}, "sites": [["Hg", "2a", 0, 0, 0], ["Pu", "4e", 0, 0, 0.345], ["O", "4d", 0, 0.5, 0.25]]}}, "values": {"formation_energy_eV_per_atom": -2.413, "energy_above_hull_meV_per_atom": 5, "cohesive_energy_eV_per_atom": 4.94, "band_gap_eV": 0.0, "states_at_fermi_level_per_eV_per_atom": 0.72, "unenhanced_sommerfeld_coefficient_mJ_per_K2_per_mol_of_atoms": 1.7, "density_g_per_cm3": 12.01, "volume_Å3_per_atom": 19.94, "magnetic_order": "antiferromagnetic", "kind_of_order_is_decided_in_this_method": true, "net_moment_μB_per_formula_unit": 0.0, "formation_energy_with_spin_orbit_eV_per_atom": -2.418, "band_gap_with_spin_orbit_eV": 0.0, "states_at_fermi_level_with_spin_orbit_per_eV_per_atom": 0.7, "dimensions_of_bonding": 3, "is_polar": false, "nearest_neighbours_Å": {"Pu–O": 2.32, "Hg–Pu": 3.43}, "neighbours": {"Hg": "8 Pu at 3.43 Å", "Pu": "4 O at 2.32 Å and 4 Hg at 3.43 Å", "O": "4 Pu at 2.32 Å"}, "shortest_distances_of_other_pairs_Å": {"Pu–Pu": 3.68}, "lowest_mixture_of_other_formulas": [{"formula": "Pu2O3", "space_group": "Ia-3", "share_of_atoms": 0.5, "formation_energy_eV_per_atom": -3.435, "structure_is_from": "the Materials Project"}, {"formula": "PuHg2", "space_group": "P6/mmm", "share_of_atoms": 0.3, "formation_energy_eV_per_atom": -0.395, "structure_is_by_analogy": true}, {"formula": "PuO", "space_group": "R-3m", "share_of_atoms": 0.2, "formation_energy_eV_per_atom": -2.91, "structure_is_from": "the Materials Project"}], "energy_above_that_mixture_meV_per_atom": 5}, "notes_on_the_results": {"notes": ["Through its 4 O, Pu shares edges with 4 Pu, and corners with 4 Pu (Pu–O–Pu 119°). That count leaves out Hg.", "The formation energy is relative to solid Hg, distorted δ-Pu (not its usual form, antiferromagnetic in r²SCAN, unlike the real metal) and O₂ molecules.", "The relaxed crystal is itself among the listed phases, one built by analogy with a form of Ce₂HgO₂.", "In its magnetic order, a distortion strains the crystal by up to 0.4%, which is averaged out in the structure that is given."]}, "run_times": {"relaxation_and_ground_state": ["The learned potential PET-OMat, first guess at the structure, which DFT may not use (5 atoms): 13 s on 4 vCPUs (AMD EPYC).", "r²SCAN single point, 15 runs (spin-polarised): from 22 s (5 atoms, 147 k-points, light settings) to 2.0 min (10 atoms, 196 k-points, light settings) on 4 vCPUs (Intel Xeon), summing to 16 min.", "r²SCAN single point, 7 runs (10 atoms, spin-polarised): from 31 s to 2.2 min (both of those: 288 k-points, light settings) on 16 vCPUs, summing to 9.0 min.", "r²SCAN relaxation (5 atoms, 400 k-points, spin-polarised, 8 steps): 3.6 min on 4 vCPUs (Intel Xeon).", "r²SCAN relaxation, 5 runs (spin-polarised): from 2.0 min (5 atoms, 392 k-points, 10 steps) to 4.5 min (10 atoms, 225 k-points, 6 steps) on 16 vCPUs (Intel Xeon), summing to 14 min.", "r²SCAN single point with band energies (10 atoms, 480 k-points, bands at 320 k-points, spin-polarised): 98 s on 16 vCPUs (Intel Xeon).", "r²SCAN single point with density of states (10 atoms, 135 k-points, 1,080-point k-mesh for the density of states, spin-polarised): 22 s on 16 vCPUs (AMD EPYC).", "r²SCAN+SOC single point with density of states (10 atoms, 135 k-points, 1,080-point k-mesh for the density of states): 7.1 min on 16 vCPUs (Intel Xeon).", "Together these used 10 vCPU-hours."]}}